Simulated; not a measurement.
{"formula": "SrPtIn4", "space_group": "Cmcm", "property": "optical response and colour of a metal", "method": {"name": "r²SCAN", "program": "dft", "known_error": "In our tests on 21 metals, its reflectance near 633 nm missed the measured one by 4 percentage points in the median, but by 19 to 28 in copper, TiN and AuAl₂, and in an earlier test by 38 in VN."}, "notes": ["The spectrum is that of independent particles, without local fields or spin–orbit coupling. The free electrons' damping isn't calculated, but taken as 0.1 eV. The transitions between bands are smeared by 0.1 eV, and their lifetimes, which would smooth peaks and dips, are left out.", "A reflectance is a flat surface's at normal incidence, and the colour is that of its mirror reflection in daylight. They and ε are means over polarisations. The film is free-standing and has that mean ε, and the sunlight is AM1.5G. The sphere is far smaller than the wavelength, and a value for a range is a mean over photon energy.", "The lowest plasmon is taken as the first energy at which ε₁ rises through zero with an ε₂ under 2, or under 5 if that zero is sharp. The strongest peak of energy loss can lie far higher. Over 8 eV ε₁ often grazes zero, so the plasmon can be many eV wide, and another zero could have counted. Its energy hasn't been tested against measurement."], "values": {"unscreened_plasma_energy_of_free_electrons_eV": 4.83, "least_unscreened_plasma_energy_over_polarisations_eV": 3.92, "polarisation_of_plasmon_and_onset": "along a", "lowest_plasmon_eV": 11.42, "interband_onset_eV": null, "reflectance_percent": {"450 nm": 62, "550 nm": 66, "633 nm": 70, "650 nm": 69}, "permittivity_at_633_nm": {"ε1": -14, "ε2": 22}, "interband_ε2": {"0.5 eV": 86, "0.75 eV": 49, "1 eV": 34, "1.25 eV": 34, "1.5 eV": 30, "2 eV": 20, "3 eV": 10, "5 eV": 4.4}, "plasmonic_quality_−ε1/ε2_at_633_nm": 0.63, "colour_CIELAB": {"L*": 85, "a*": 1, "b*": 4, "C*": 4}, "sunlight_absorbed_by_an_opaque_piece_percent": 31, "daylight_through_a_10_nm_film_percent": 24, "width_of_hyperbolic_range_eV": 0.0, "absorption_of_a_small_sphere_in_water_um2_per_um3": {"400 to 700 nm": 18, "700 to 1350 nm": 4.0}, "mean_interband_ε2_from_800_to_2500_nm": 43}, "structure": {"cell": {"a": 4.573, "b": 17.15, "c": 7.533}, "sites": [["Sr", "4c", 0, 0.3747, 0.25], ["Pt", "4c", 0, 0.7247, 0.25], ["In", "4a", 0, 0, 0], ["In", "4c", 0, 0.5681, 0.25], ["In", "8f", 0, 0.1848, 0.05]], "relaxed_in": "r²SCAN", "starting_structure": "a calculated one from the Materials Project"}, "ground_state": {"method": "r²SCAN", "program": "dft", "energy_above_hull_meV_per_atom": 0, "magnetic_order": "none"}, "notes_on_the_results": {"notes": ["The free electrons' plasma energy is 4.83 eV (5.7 along a, 3.9 along b and 4.8 along c). The plasmon is given for light polarised along a, where the crystal conducts best. With the transitions between bands, the lowest plasmon lies at 11.42 eV, where that polarisation's ε₁ rises through zero and ε₂, with the free electrons' part, is 0.59.", "For light polarised along a, the ε₂ of the transitions between bands is already over 1 at 0.3 eV, the lowest energy that is looked at, so no onset is given. A clear window, in which it stays under 1 just above the plasmon, is looked for only where the plasmon lies under 5 eV.", "At 633 nm, depending on the polarisation, it reflects 68% along a, 69% along b and 72% along c, a contrast of 4 points.", "The absorption of a small sphere of it in water has no strong, clear peak between 0.5 and 5 eV, but rises to 117 μm² per μm³ by 5 eV. The sphere's plasmon needs ε₁ near −3.5 and a small ε₂."]}, "run_times": {"this_property": ["r²SCAN single point with independent-particle optics (12 atoms, 240 k-points, 102 empty bands): 48 min on 4 vCPUs (AMD EPYC)."]}}